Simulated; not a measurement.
{"formula": "CrMnSb2", "space_group": "P-3m1", "property": "magnetocrystalline anisotropy and orbital moments", "method": {"name": "r²SCAN with spin–orbit coupling, in the projected form, by second variation, summed by tetrahedra", "program": "dft", "known_error": "On 20 ferromagnetic metals in our tests, given their measured structures and orders, it had the measured easy direction for 16 and the anisotropy constant within a factor of two for 10, but another order can reverse its sign. r²SCAN has no unique form for spins that can tilt. On 60 random magnets with small cells, in the DFT code but with smearing, older PAW data and coarser k-meshes, the spin–orbit part in its multicollinear form, which we trust less, differed from the projected form's by a median of 21%, and had the other sign for 6. In the projected form, second variation came within 10% of self-consistent runs for 56 of the 58 of those that had both."}, "notes": ["These values belong to the calculated collinear order, which may well not be the real one, and another order would have others.", "The anisotropy field is 2K/M, the magnetic hardness is √(K/μ₀M²), and the bound on the energy product is for a coercivity as large as that field.", "The anisotropy is for 0 K, and includes the dipolar energy. We haven't tested the orbital moments against measurements.", "The remaining notes are on the crystal's structure and ground state.", "r²SCAN puts the magnetic metals Cr, Fe and Co too low in energy beside many of their compounds, so one that has been made can seem unstable, most of all where that element is among its competing phases.", "r²SCAN can give a metal moments that are too large, or that the real one lacks, and can choose the wrong order."], "values": {"anisotropy_constant_MJ_per_m3": 0.76, "anisotropy_energy_meV_per_magnetic_atom": 0.2, "easy_axis": "c", "direction_is_clear_of_the_k_point_error": true, "anisotropy_field_T": 2.0, "magnetic_hardness_parameter": 1.03, "bound_on_the_energy_product_kJ_per_m3": 178, "spin_magnetisation_T": 0.95, "orbital_moments_μB": {"spins along c": {"Cr": -0.009, "Mn": 0.028, "Sb": 0.012}, "spins along a": {"Cr": -0.001, "Mn": 0.039, "Sb": 0.012}}}, "structure": {"cell": {"a": 4.064, "c": 6.058}, "sites": [["Cr", "1a", 0, 0, 0], ["Mn", "1b", 0, 0, 0.5], ["Sb", "2d", "1/3", "2/3", 0.2463]], "relaxed_in": "r²SCAN", "starting_structure": "a calculated one from the Materials Project"}, "ground_state": {"method": "r²SCAN", "program": "dft", "energy_above_hull_meV_per_atom": 5, "magnetic_order": "ferromagnetic"}, "notes_on_the_results": {"notes": ["Spin–orbit coupling is added to the collinear state by second variation. In r²SCAN the spin moments within atomic spheres are Cr 3.39, Mn 3.95, Sb −0.21 μB. The magnetic atoms are taken to be those of Cr and Mn.", "The easy axis is c. Spins at right angles to it, along a, cost 0.205 meV per magnetic atom more, so K = 0.76 MJ/m³, to within about 0.09 from the k-points and how they are summed.", "In meV per magnetic atom, the energy along a less that along c is made of +0.155 from spin–orbit coupling in second variation with smearing, +0.005 from removing the smearing and +0.045 from the dipolar fields between the atoms (without a sample's shape). Half the change in each element's spin–orbit energy is Cr +0.009, Mn +0.013, Sb +0.139. That splits what two elements cause together equally between them, and would add up to the first part if second order were exact.", "Orbital moments are means over a site's atoms, projected on orthogonalised (Löwdin) atomic orbitals, in second variation, and positive where parallel to the atom's spin.", "The dipolar part is summed over the spin density of the run without spin–orbit coupling. It leaves out each atom's field on itself, taking an atom to be all the points that lie nearest to it. With touching spheres as the atoms, it would be +0.044 meV per magnetic atom, in place of +0.045.", "In its projected form, r²SCAN sees the spin density only along the direction that is being tested, so a tilt of the spins away from that direction has no exchange field.", "The finest k-mesh has 12,150 points. The directions' energies are summed on it by tetrahedra, which have no smearing but converge more slowly with the k-mesh. The density, the spin and orbital moments and the elements' shares have a Gaussian smearing of 0.1 eV. The PAW data and the cutoff, of 528 eV, are the defaults of the DFT code."]}, "run_times": {"this_property": ["r²SCAN single point (4 atoms, 450 k-points, spin-polarised): 12 s on 4 vCPUs (Intel Xeon).", "NumPy and SciPy, dipolar sum over the spin density: 2 s on 4 vCPUs (Intel Xeon).", "r²SCAN single point with force-theorem magnetic anisotropy, continued from the converged state, 2 runs (4 atoms, 450 k-points, spin-polarised): 69 s (3,600-point k-mesh for the non-self-consistent bands) and 2.3 min (12,150-point k-mesh for the non-self-consistent bands) on 4 vCPUs (Intel Xeon).", "Together these used 15 vCPU-minutes."]}}